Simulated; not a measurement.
{"formula": "Ca4Al2Si2O11", "space_group": "C2", "property": "point defect", "of": {"defect": "O vacancy", "site": ["O", "4c", 0.2249, 0.2251, 0.9906]}, "method": {"name": "DD-RSH-CAM supercell at one k-point, with the atoms held where r²SCAN left them after a search in PBEsol, and corrected for its size", "program": "VASP 6.6.1, with our DFT code for the band gap and the permittivities, and pydefect 0.10.1 for the correction", "known_error": "Seven anion vacancies' levels were 0.2 eV from measured ones on average."}, "notes": ["In our tests on nine oxides of Zn, Cd or main-group metals, DD-RSH-CAM's gap was always wider than the measured one, by 0.7 eV on average. So this gap may be too wide, and levels may lie nearer one edge or both than is given.", "The remaining notes are on the crystal's structure and ground state.", "The gap in r²SCAN is typically 20 to 30% too narrow, by our tests."], "caution": "Some of these results are doubtful; see the notes after them.", "values": {"host_band_gap_eV": 8.38, "stable_charges": [2, 1, 0], "further_charges_may_be_stable": true, "transition_levels": [{"charges": "+2/+1", "above_valence_band_eV": 4.97, "below_conduction_band_eV": 3.41}, {"charges": "+1/0", "above_valence_band_eV": 5.49, "below_conduction_band_eV": 2.89}]}, "structure": {"cell": {"a": 9.146, "b": 5.206, "c": 9.125, "beta": 109.52}, "sites": [["Ca", "2a", 0, 0, 0], ["Ca", "2b", 0, 0.5685, 0.5], ["Ca", "4c", 0.2382, 0.5061, 0.2215], ["Al", "4c", 0.1277, 0.507, 0.8793], ["Si", "4c", 0.1095, 0.0157, 0.3389], ["O", "2a", 0, 0.5334, 0], ["O", "4c", 0.0163, 0.7931, 0.7535], ["O", "4c", 0.0203, 0.2893, 0.2812], ["O", "4c", 0.1662, 0.9541, 0.5193], ["O", "4c", 0.2249, 0.2251, 0.9906], ["O", "4c", 0.2483, 0.9957, 0.2622]], "relaxed_in": "r²SCAN", "starting_structure": "a calculated one from the Materials Cloud three-dimensional crystals database, as copied in the data set Massive Atomic Diversity"}, "ground_state": {"method": "r²SCAN", "program": "our DFT code", "energy_above_hull_meV_per_atom": 34, "magnetic_order": "none"}, "notes_on_the_results": {"notes": ["Charges from +2 to 0 were calculated, in a supercell of 76 atoms whose images lie 10.4 Å apart. There, at one mean-value k-point, away from Γ, VASP relaxed nine defect structures with PBEsol, and then, with r²SCAN, the best at each charge that the defect held. A relaxation stops, often at its first step in the second functional, once it is predicted to gain under 4 meV more in the first or 8 meV in the second, and that gain is counted. One that runs out of steps may have up to 50 meV left. The size correction (after Kumagai and Oba) uses a static permittivity of 11.6 to 19.1 by axis. Of three sites it is on the one that is lowest at a charge of +2, by 0.09 and 0.23 eV in PBEsol. Its other charges were started only there, and on another site its levels may differ. Of the six sites that O has, only three were calculated.", "VASP then ran DD-RSH-CAM on three of the defect's structures and on the perfect cell, with the atoms held. Those are the states that were stable in r²SCAN or might become so, and the hybrid hasn't tested any other charge. The valence-band top is the perfect cell's highest level, moved by r²SCAN's step from its k-point to the true top, and the gap of 8.4 eV is DD-RSH-CAM's by our DFT code. DD-RSH-CAM's share of exact exchange falls from 100% at short range to 31% at long range, which is the inverse of the crystal's electronic permittivity, and is half way between at 0.3 Å.", "As the Fermi level rises through the gap, the defect's charge seems to go from +2 to +1, then 0. (+2/+1) lies 4.97 eV above the valence-band top and 3.41 eV below the conduction-band bottom. (+1/0) lies 5.49 eV above the valence-band top and 2.89 eV below the conduction-band bottom. No negative state was found to be stable in the gap.", "Counting from the valence-band top, the study from r²SCAN's energies, in HSE06's gap of 6.6 eV, has (+2/+1) at 3.67 eV; (+1/0) at 4.25 eV. That puts (+2/+1) 2.90 eV and (+1/0) 2.32 eV below HSE06's conduction-band bottom.", "At a charge of +2, its 2 nearest Al (at first 1.85 Å away) move about 0.25 Å outwards. At a charge of +1, with one unpaired electron and 71% of the atoms' spin on two Al, five O and one Ca, its 2 nearest Al (at first 1.85 Å away) move about 0.1 Å outwards. At a charge of 0, its 2 nearest Al (at first 1.85 Å away) move about 0.1 Å inwards.", "No run was made at a negative charge, since the search stops where PBEsol shows no level of the defect's own for more electrons, so such a state isn't ruled out.", "The study in r²SCAN has these doubts, which the hybrid hasn't tested. A separate search, for the crystal's neutral vacancies, which our DFT code relaxed from a learned potential's guesses, found this defect lower, with a formation energy at the valence-band top of 0.81 eV at a charge of 0, though perhaps on another site. So a stable charge or a level may be missing or wrong here."]}, "run_times": {"this_property": ["Our DFT code, r²SCAN DFPT permittivity and Born charges with their ground state (19 atoms, 64 k-points, further k-points of its own for the field's response): 18 s on 16 vCPUs (AMD EPYC).", "Our DFT code, RPA@r²SCAN dielectric matrix at one q-point with its ground state (19 atoms, 3 k-points, 854 empty bands, 150 eV screening cutoff): 18 s on 16 vCPUs (AMD EPYC).", "Our DFT code, DD-RSH-CAM single point (19 atoms, 24 k-points): 47 s on 16 vCPUs (AMD EPYC).", "Our DFT code, DD-RSH-CAM's screened stand-in single point with band energies (19 atoms, 24 k-points, bands at 1 k-point): 66 s on 16 vCPUs (AMD EPYC).", "Our DFT code, r²SCAN single point (19 atoms, 64 k-points): 16 s on 4 vCPUs (AMD EPYC).", "Our DFT code, HSE06 single point with band energies (19 atoms, 24 k-points, bands at 1 k-point): 52 s on 16 vCPUs (AMD EPYC).", "Our DFT code, r²SCAN single point with band energies (19 atoms, 98 k-points, bands at 4 k-points): 20 s on 4 vCPUs (AMD EPYC).", "Our DFT code, r²SCAN DFPT Γ-point phonons, permittivity and Born charges with their ground state (19 atoms, 64 k-points, further k-points of its own for the field's response): 36 s on 16 vCPUs (AMD EPYC).", "pydefect, finite-size charge corrections, 10 runs: 2 to 4 s each on 4 vCPUs, summing to 24 s.", "Its runs, timed or not, include those on the perfect crystal, and the semilocal search for the defect's structures."]}}